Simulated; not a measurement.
{"formula": "BaSrMgSi2O7", "space_group": "P2_1", "property": "second-order optical susceptibility", "method": {"name": "r²SCAN perturbation theory to third order, for the electrons at low frequency with the ions held", "program": "The DFT code, with our own scripts for the figures over directions", "known_error": "In our tests on 17 crystals with gaps over 1.5 eV in r²SCAN, a main entry was typically 15% from the one measured with infrared light and at worst 3 times it, in NaNO₂, and small entries were far rougher."}, "notes": ["The response has local fields but no excitons, and keeps r²SCAN's own gap, which is about 5.3 eV on its k-mesh, though a mesh can miss the band edges.", "d is half of χ⁽²⁾, in Voigt's notation with x, y and z along a, b and c. Symmetry, and Kleinman's at low frequency, gives the entries that aren't listed, and all change sign in the inverted crystal.", "A powder's d is Kurtz and Perry's root mean square over orientations, which ignores phase matching. The largest d is a size, without its sign.", "Miller's ratio is the powder's d over the cube of the mean linear susceptibility.", "The remaining notes are on the crystal's structure and ground state.", "The gap in r²SCAN is typically 20 to 30% too narrow, by our tests."], "structure": {"cell": {"a": 5.275, "b": 8.122, "c": 8.126, "beta": 90.91}, "sites": [["Ba", "2a", 0.0131, 0, 0.0881], ["Sr", "2a", 0.0042, 0.6662, 0.4162], ["Mg", "2a", 0.4979, 0.8335, 0.747], ["Si", "2a", 0.4446, 0.4708, 0.6016], ["Si", "2a", 0.4562, 0.1952, 0.8767], ["O", "2a", 0.2397, 0.6911, 0.1273], ["O", "2a", 0.2513, 0.9727, 0.4045], ["O", "2a", 0.2953, 0.4111, 0.4347], ["O", "2a", 0.3109, 0.0274, 0.8189], ["O", "2a", 0.3122, 0.642, 0.6613], ["O", "2a", 0.3357, 0.2551, 0.0503], ["O", "2a", 0.3492, 0.3333, 0.7404]], "relaxed_in": "r²SCAN", "starting_structure": "a calculated one from the Materials Project"}, "values": {"powder_d_pm_per_V": 0.2, "largest_d_with_pump_and_harmonic_polarised_alike_pm_per_V": 0.26, "light_polarised_for_that_d": "along b", "d_pm_per_V": {"d22": -0.26, "d23": 0.23, "d16": -0.1, "d14": -0.09}, "refractive_indices_for_light_polarised": {"along b": 1.657, "at θ = 2° from z and φ = 0° from x": 1.659, "at θ = 88° from z and φ = 180° from x": 1.679}, "miller_ratio_pm_per_V": 0.035}, "ground_state": {"method": "r²SCAN", "program": "dft", "energy_above_hull_meV_per_atom": 1, "magnetic_order": "none"}, "run_times": {"this_property": ["r²SCAN DFPT Raman tensors and χ⁽²⁾ with their ground state (24 atoms, 12 k-points, 36-point k-mesh for the density and further k-points of its own for the field's response): 92 s on 16 vCPUs (AMD EPYC)."]}}